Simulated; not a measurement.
{"formula": "Nb0.25Y0.75B2", "space_group": "P6/mmm", "property": "random alloy", "of": {"alloy": "Nb1-xYxB2", "x": 0.75}, "method": {"name": "r²SCAN on a special quasirandom cell of 60 atoms, at 0 K and without the entropy of mixing", "program": "The DFT code, and icet 4.0 for the arrangement", "known_error": "We have no test on such alloys, and in our tests on eight alloys of two metals, the mixing energy missed the measured or fitted one by 17 meV per atom on average, and by 48 in Cu–Au."}, "notes": ["Neither end member was found to have moments, and the cell was calculated without spin.", "The distances are means over each shared site's 12 nearest atoms.", "Our list of phases has no other structure of this formula, so none was compared."], "structure": {"cell": {"a": 3.232, "c": 3.732}, "sites": [[{"Nb": 0.25, "Y": 0.75}, "1a", 0, 0, 0], ["B", "2d", "1/3", "2/3", 0.5]], "relaxed_in": "r²SCAN", "starting_structure": "one between the relaxed NbB2 and YB2, both begun in the structure of NbB2, which is a calculated one from the Materials Project"}, "values": {"mixing_energy_meV_per_atom": -17.4, "interaction_parameter_eV_per_shared_site": -0.278, "formation_energy_eV_per_atom": -0.678, "density_g_per_cm3": 5.49, "volume_Å3_per_atom": 11.25, "volume_above_vegards_law_percent": -1.0, "mean_nearest_neighbour_distances_Å": {"Nb–B": 2.6, "Y–B": 2.65}}, "ground_state": {"method": "r²SCAN", "program": "dft", "energy_above_hull_meV_per_atom": 34}, "notes_on_the_results": {"notes": ["Among measured and predicted phases the hull is of YB2 (P6/mmm) and YNbB4 (P6/mmm), and lies 51 meV per atom below the end members in this structure, from which the mixing energy is taken.", "The mixing energy takes the end members on the cell's own k-points, and would be −17.3 meV per atom with them on their usual meshes. In our tests on small cells of metals, the k-points left errors of up to 4 meV per atom in the mixing energy.", "The structure is the supercell's average, in NbB2's symmetry, and the atoms lie up to 0.12 Å from its sites. A learned potential took the relaxation's first steps, and DFT finished it.", "The formation energy is relative to bcc Nb, hcp Y (ferromagnetic in r²SCAN, unlike the real metal; the moments lower it by about 40 meV per atom) and α-rhombohedral B."]}, "run_times": {"this_property": ["r²SCAN single point, 10 runs (3 atoms): from 2 s (11×11×11 k-mesh, light settings) to 23 s (3,000 k-points) on 4 vCPUs (AMD EPYC), summing to 70 s.", "r²SCAN single point (60 atoms, 150 k-points): 2.0 min on 16 vCPUs (AMD EPYC).", "r²SCAN relaxation, 4 runs (3 atoms): from 4 s (1,584 k-points, 6 steps) to 10 s (6,800 k-points, 4 steps) on 4 vCPUs (AMD EPYC), summing to 29 s.", "r²SCAN relaxation (60 atoms, 4×4×4 k-mesh, 5 steps): 80 s on 16 vCPUs (AMD EPYC).", "r²SCAN single point with band energies, 2 runs (3 atoms): 5 s (1,440 k-points, bands at 414 k-points) and 6 s (2,028 k-points, bands at 540 k-points) on 4 vCPUs (AMD EPYC).", "The learned potential PET-MAD, first guess at the structure, which DFT may not use (3 atoms): 10 s on 4 vCPUs (AMD EPYC).", "The learned potential PET-MAD, relaxations of the shaken end members, with the choice of their supercell (60 atoms): 37 s on 4 vCPUs (AMD EPYC).", "icet and the learned potential PET-MAD, search for a special quasirandom structure, and its relaxation to start DFT from (60 atoms): 31 s on 4 vCPUs (AMD EPYC).", "Together these used 66 vCPU-minutes.", "Its runs, timed or not, include those on its pure end members."]}}